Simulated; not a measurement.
{"material": "amorphous Al₂O₃", "nominal_atomic_percent": {"Al": 40.0, "O": 60.0}, "how_its_cells_were_made": "The learned potential PET-MAD-S 1.6 cooled 6 melts of about 100 atoms (starting temperature 3200 to 3400 K) at 70 to 75 K/ps, with its pressure corrected to DFT's, to 45% of their starting temperature, and then to 300 K in a few ps. VASP, in r²SCAN+rVV10 without spin, then relaxed each glass's atoms and volume at 0 K. Springs kept the hot anions from pairing. So fast a quench leaves more disorder than a real glass has, and the composition may really crystallise or unmix.", "cell": "Number 4 of 6. One cell's values scatter about the glass's.", "atoms_in_the_cell": {"Al": 40, "O": 60}, "structure": {"method": "A learned potential's quench, last relaxed in r²SCAN+rVV10 by our DFT code.", "cubic_cell_side_angstrom": 10.257, "positions_angstrom": {"Al": [[6.28, 4.04, 2.3], [7.22, 10.23, 2.69], [1.07, 7.16, 5.37], [7.86, 8.58, 7.02], [1.97, 0.67, 8.16], [8.2, 1.89, 0.87], [2.23, 7.98, 2.89], [7.41, 6.08, 4.6], [6.56, 6.2, 7.75], [8.61, 7.74, 9.74], [2.92, 9.14, 5.49], [3.27, 5.81, 8.75], [3.25, 2.94, 9.93], [4.83, 9.65, 7.3], [0.92, 6.81, 0.43], [5.25, 7.27, 2.19], [4.03, 6.28, 4.46], [5.98, 3.89, 5.5], [3.98, 2.93, 4.03], [0.43, 9.84, 0.56], [5.95, 2.16, 8.41], [5.13, 1.45, 1.19], [10.14, 0.05, 6.1], [6.63, 1.28, 5.68], [1.48, 4.67, 6.15], [3.5, 3.22, 7.06], [5.54, 5.3, 10.12], [5.54, 8.14, 9.47], [2.51, 0.59, 2.59], [9.74, 0.68, 3.16], [0.6, 3.75, 1.39], [8.89, 3.82, 6.21], [6.16, 8.64, 4.52], [1.14, 2.61, 4.53], [8.22, 3.82, 9.48], [10.06, 5.25, 3.57], [3.26, 9.15, 0.19], [9.37, 7.86, 2.67], [9.65, 5.94, 7.94], [8.93, 0.62, 8.53]], "O": [[3.93, 4.56, 9.85], [3.55, 6.87, 2.87], [4.53, 7.96, 0.69], [1.33, 5.47, 4.57], [6.87, 4.91, 9.05], [2.55, 2.06, 3.46], [4.76, 9.09, 5.58], [8.75, 9.1, 8.61], [5.24, 2.26, 5.05], [7.6, 7.91, 5.34], [0.29, 0.84, 7.65], [2.0, 2.93, 0.8], [9.1, 4.28, 7.94], [0.24, 1.04, 4.68], [1.79, 10.02, 9.66], [6.68, 0.68, 1.12], [3.71, 0.34, 1.35], [5.2, 3.39, 7.36], [2.7, 9.5, 3.73], [4.94, 2.79, 2.4], [9.78, 6.38, 9.61], [9.74, 8.24, 0.9], [2.15, 6.83, 9.46], [0.83, 0.44, 2.06], [8.21, 6.9, 7.69], [7.71, 2.06, 8.92], [6.99, 7.49, 10.19], [8.39, 1.57, 2.61], [6.82, 4.41, 3.9], [7.07, 3.39, 0.86], [5.89, 0.81, 7.28], [2.59, 3.07, 5.59], [0.24, 3.49, 3.16], [6.48, 5.47, 6.19], [8.6, 6.36, 3.05], [8.82, 9.44, 3.07], [0.67, 6.2, 6.84], [0.28, 3.35, 5.95], [2.72, 2.28, 8.35], [4.32, 4.58, 4.66], [6.2, 8.38, 7.7], [4.97, 6.48, 8.72], [9.35, 0.66, 0.04], [1.89, 8.38, 1.23], [4.36, 9.42, 9.02], [6.72, 0.15, 4.38], [0.92, 8.89, 5.9], [8.96, 5.22, 5.14], [0.63, 7.65, 3.59], [3.02, 10.2, 6.93], [6.21, 8.73, 2.69], [2.81, 4.84, 7.36], [8.4, 0.05, 6.55], [0.67, 5.55, 1.69], [5.69, 6.87, 4.1], [9.46, 3.3, 0.39], [4.86, 2.1, 9.84], [7.51, 2.79, 6.01], [2.89, 7.32, 5.41], [5.7, 5.59, 1.58]]}}, "density": {"method": "The volume that VASP's r²SCAN+rVV10 gave after the learned potential's quench.", "known_error": "It was 4% from the measured density (root mean square) in 45 oxide glasses and dense films.", "g_per_cm3": 3.14}, "thermal_conductivity": {"method": "Calculated by the harmonic theory of Allen and Feldman, in r²SCAN+rVV10 without spin, by our plane-wave PAW DFT code. That relaxed the cell's atoms again at its volume, to 0.003 eV/Å, and found its force constants by perturbation theory, at 500 eV and Γ. They were interpolated to 4×4×4 wavevectors, with the long-ranged forces of the Born charges. A mode's diffusivity sums its couplings to the others by the heat flux, and we gave that sum's delta function a Gaussian's standard deviation of 1.6 meV, which is four spacings of the lower half of the modes. The modes have Bose–Einstein statistics, and the structure is frozen at every temperature. Anharmonicity, the long free paths of sound waves, any electrons' heat and a film's interfaces are left out.", "known_error": "It usually reads low, and it failed its check on films. For about 55 bulk oxide glasses at room temperature, it gave a median 0.8 of the measured value, and 0.65 to 1.1 for eight in ten. About a quarter of those were measured as diffusivities, which we multiplied by our own heat capacities. For 19 oxide and nitride films the median was 0.8 too, but that range was 0.5 to 1.6, and it predicted the changes between one laboratory's films no better than assuming none. In–Zn and In–Ga–Zn oxides read 0.45 to 0.75, and no oxide of Hf or Zr could be checked. Other temperatures are nearly unchecked, and the cold values can be much lower still, as Si₃N₄'s was at 100 K.", "at_300_k_w_per_m_k": 1.53, "along_x_y_and_z_at_300_k_w_per_m_k": [1.53, 1.46, 1.6], "by_temperature_w_per_m_k": {"100 K": 0.558, "150 K": 0.905, "200 K": 1.18, "250 K": 1.38, "300 K": 1.53, "400 K": 1.73, "500 K": 1.84, "600 K": 1.91}}, "dielectric_response": {"method": "Perturbation theory in r²SCAN+rVV10 by our DFT code, on a shifted 2×2×2 mesh, with the ions' part from the harmonic modes at Γ. One soft mode can dominate that part in a cell.", "known_error": "These weren't themselves checked against measurements. In 356 oxide cells both constants were a median 2% above those of a method in VASP, whose static constant erred by about 25% against measured oxides. That one was 1.6 to 1.8 times too high for five of nine films with much La or Zr, and only 0.4 to 0.6 of the four highest measured constants, those of Nb₂O₅, SrTa₂O₆, LaLuO₃ and a bismuth borate.", "electronic_dielectric_constant": 2.79, "static_dielectric_constant": 8.26, "mean_born_charges_e": {"Al": 2.76, "O": -1.84}}, "run_times": ["r²SCAN+rVV10 relaxation, perturbation theory with a field and Allen–Feldman sums in our DFT code (100 atoms): 221 s on 16 vCPUs (AMD EPYC)."]}